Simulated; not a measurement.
{"formula": "La2Cr3O12", "space_group": "Fddd", "property": "electric field gradients and quadrupole couplings", "method": {"name": "r²SCAN", "program": "dft", "known_error": "In our tests on 74 crystals, 83 quadrupole couplings of various elements lay typically 10% from the measured ones, and within 25% four times in five, though small ones can be far off."}, "notes": ["The gradients are for atoms at rest. Vzz is the tensor's principal value of largest size. A coupling is the size of eQVzz/h, for the isotope's tabulated quadrupole moment Q (Stone, IAEA, INDC(NDS)-0833, 2021). A site's number counts its element's sites in the structure's order.", "The remaining notes are on the crystal's structure and ground state.", "In a chromate or an alkali metal's vanadate, the gap in r²SCAN can be too wide, as four were by 15 to 23% in our tests."], "caution": "Some of these results are doubtful; see the notes after them.", "structure": {"origin_choice": 2, "cell": {"a": 6.494, "b": 10.489, "c": 31.517}, "sites": [["La", "16g", 0.125, 0.125, 0.2961], ["Cr", "8a", 0.125, 0.125, 0.125], ["Cr", "16g", 0.125, 0.125, 0.4613], ["O", "32h", 0.019, 0.2847, 0.3448], ["O", "32h", 0.0243, 0.2881, 0.6823], ["O", "32h", 0.0398, 0.2881, 0.0101]], "relaxed_in": "r²SCAN", "starting_structure": "a guess, made by putting other elements into another crystal's structure, and relaxing or resizing it with learned potentials"}, "values": {"sites": {"La": {"Vzz_1e21_V_per_m2": 4.62, "asymmetry": 0.72, "Vzz_axis": "at 83° to its shortest bond (to O)", "isotope": "139La", "quadrupole_coupling_size_MHz": 23.0, "highest_NQR_line_MHz": 4.66}, "Cr1": {"Vzz_1e21_V_per_m2": 0.43, "asymmetry": 0.49, "isotope": "53Cr", "quadrupole_coupling_size_MHz": 1.54, "highest_NQR_line_MHz": 0.801}, "Cr2": {"Vzz_1e21_V_per_m2": -3.05, "asymmetry": 0.14, "isotope": "53Cr", "quadrupole_coupling_size_MHz": 11.1, "highest_NQR_line_MHz": 5.56}, "O1": {"Vzz_1e21_V_per_m2": 3.87, "asymmetry": 0.05, "isotope": "17O", "quadrupole_coupling_size_MHz": 2.39, "highest_NQR_line_MHz": 0.718}, "O2": {"Vzz_1e21_V_per_m2": -2.81, "asymmetry": 0.88, "isotope": "17O", "quadrupole_coupling_size_MHz": 1.74, "highest_NQR_line_MHz": 0.469}, "O3": {"Vzz_1e21_V_per_m2": 3.83, "asymmetry": 0.48, "isotope": "17O", "quadrupole_coupling_size_MHz": 2.37, "highest_NQR_line_MHz": 0.683}}}, "ground_state": {"method": "r²SCAN", "program": "dft", "energy_above_hull_meV_per_atom": 0, "magnetic_order": "none"}, "notes_on_the_results": {"notes": ["Where the asymmetry is near 1, Vzz's sign and axis say little."]}, "run_times": {"this_property": ["r²SCAN single point with electric field gradients (34 atoms, 72 k-points): 14 s on 16 vCPUs (AMD EPYC)."]}}